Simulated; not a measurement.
{"formula": "Y3ScO6", "space_group": "R-3", "property": "point defect", "of": {"defect": "Mg on Y's site"}, "method": {"name": "r²SCAN supercell at one k-point, searched from several starting structures in PBEsol, corrected for its size, and set against HSE06's band edges, with the energies of the states that are stable or nearly so from a larger supercell of 180 atoms", "program": "VASP 6.6.1, with our DFT code for the band edges and the permittivity, and pydefect 0.10.1 for the correction", "known_error": "Twenty-four acceptors' levels were 0.26 eV from measured ones on average, and mostly too deep, and localised holes were up to 0.8 eV too deep; formation energies were 0.5 eV off for Schottky and Frenkel pairs, nearly all in halides, and a like calculation of neutral oxygen vacancies was 0.8 eV off; those tests had no larger supercell, with which 21 acceptors' error fell from 0.22 to 0.16 eV."}, "notes": ["Charges from +3 to −1 were calculated, in a supercell of 80 atoms whose images lie 11.0 Å apart. There, at one mean-value k-point, away from Γ, VASP relaxed 38 defect structures with PBEsol, and then, with r²SCAN, the best at each charge that the defect held. A relaxation stops, often at its first step in the second functional, once it is predicted to gain under 4 meV more in the first or 8 meV in the second, and that gain is counted. One that runs out of steps may have up to 50 meV left. The size correction (after Kumagai and Oba) uses a static permittivity of 12.2 to 13.6 by axis.", "The remaining notes are on the crystal's structure and ground state.", "The gap in r²SCAN is typically 20 to 30% too narrow, by our tests."], "caution": "Some of these results are doubtful; see the notes after them.", "values": {"host_band_gap_eV": 6.22, "stable_charges": [1, 0, -1], "further_charges_may_be_stable": true, "transition_levels": [{"charges": "+1/0", "above_valence_band_eV": null, "below_conduction_band_eV": null}, {"charges": "0/-1", "above_valence_band_eV": 1.26, "below_conduction_band_eV": 4.95, "kind": "hole localised at the defect"}], "formation_energy_with_fermi_level_at_valence_band_top_eV": {"+1": 1.59, "0": 2.32, "-1": 3.58}, "formation_energy_with_fermi_level_in_mid_gap_eV": 0.47, "growth_for_these_energies": {"favours_the_defect": "most", "chemical_potentials_from_elements_at_0_K_eV": {"Mg": -4.85, "Y": -8.04}, "in_equilibrium_with": ["O₂ gas at 1000 K and 1 bar", "solid Sc₂O₃ from the Materials Project", "solid MgO from the Materials Project"]}, "unpaired_electrons": {"+1": 0, "0": 1, "-1": 0}, "capture_of_a_carrier": {"charge_before": 0, "captures": "electron", "zero_phonon_line_eV": 4.95, "relaxation_energy_eV": 1.1, "mean_phonon_energy_meV": 52, "huang_rhys_factor": 20.9, "classical_barrier_to_nonradiative_capture_eV": 3.39, "emission_peak_if_radiative_eV": 3.86, "emission_width_at_300_K_eV": 0.64}}, "structure": {"cell": {"a": 9.444, "c": 10.956}, "sites": [["Y", "18f", 0.0412, 0.267, 0.2058], ["Sc", "3a", 0, 0, 0], ["Sc", "3b", 0, 0, 0.5], ["O", "18f", 0.0278, 0.1856, 0.8797], ["O", "18f", 0.0274, 0.2092, 0.4033]], "relaxed_in": "r²SCAN", "starting_structure": "a calculated one from the Materials Cloud three-dimensional crystals database, as copied in the data set Massive Atomic Diversity"}, "ground_state": {"method": "r²SCAN", "program": "our DFT code", "energy_above_hull_meV_per_atom": 0, "magnetic_order": "none"}, "notes_on_the_results": {"notes": ["Aligned by the mean electrostatic potential, HSE06's valence-band top lies 0.74 eV below r²SCAN's, and its conduction-band bottom 0.29 eV above r²SCAN's, whose gap is 5.19 eV with the supercell's settings. Unless it is said below, a deep level stays put while those edges move, so its depth changes by that edge's shift.", "With r²SCAN, VASP also relaxed the states that are stable or nearly so in a larger supercell, of 180 atoms whose images lie 14.5 Å apart, and corrected them likewise. That changed their energies by +0.03 eV at +2, +0.02 eV at +1, 0.00 eV at 0, 0.00 eV at 0 with the hole trapped and 0.00 eV at −1. The results include those changes, while the structures, the relaxation that follows a capture and any other state's energy are the first cell's. Counting from the valence-band top, the first cell alone gave (+2/+1) at 0.71 eV; (+1/0) unsettled at 0.75 eV; (0/−1) at 1.27 eV. Not all of that is settled.", "The level (+1/0) isn't settled, since if the localised hole comes out too deep, it comes out too near the valence band. The crossing (+1/−1) doesn't depend on that, and lies 1.00 eV above the valence-band top. At the level (0/−1) the hole is localised on a single O (one with 1 Mg, 1 Sc and 2 Y neighbours). Its energy is taken from the orbital that it empties, in the distorted cell with that orbital filled, since r²SCAN would spread it out, and moves with the valence-band top from r²SCAN to HSE06.", "At a charge of −1, it has 6 O at 2.12 to 2.38 Å, where Y had 6 O at 2.22 to 2.33 Å. At a charge of +1, it has 5 O at 1.97 to 2.24 Å, where Y had 6 O at 2.22 to 2.33 Å (of which 1 O is now 2.67 Å away), and lies 0.5 Å off the site, and one O atom has moved 1.4 Å off its site. At a charge of +2, with one unpaired electron and 80% of the atoms' spin on three O, it has 5 O at 2.00 to 2.17 Å, where Y had 6 O at 2.22 to 2.33 Å (of which 1 O is now 2.79 Å away), and lies 0.6 Å off the site, and one O atom has moved 1.5 Å off its site. At a charge of 0 the defect has the localised hole. 70% of its orbital is on one O. The O's bond to Sc, of 2.09 Å, lengthens by 0.12 Å, its 2 bonds to Y, of 2.18 to 2.30 Å, lengthen by 0.09 Å, and its bond to Mg, of 2.31 Å, lengthens by 0.42 Å. The O moves 0.23 Å relative to those neighbours.", "At a charge of 0 the defect can capture an electron from the conduction-band bottom, which frees 4.95 eV. The atoms then move, by 2.6 amu^½ Å in mass-weighted distance, and give 1.10 eV to phonons, so the emission peaks at 3.86 eV. Of that relaxation, 0.33 eV is the correction for the cell's size, mostly for the ions' polarisation beyond it. The motion and its forces are only those within the cell. By the forces that set off that motion, the phonons' mean energy is 52 meV, and so the Huang–Rhys factor is 21. That makes the band 0.57 eV wide at half its height in the cold, and 0.64 eV at 300 K. The two states' parabolas cross 3.4 eV up, which is the classical barrier to capture without light. Any error in HSE06's gap passes into these energies. Stiff modes rule the phonons' mean energy, so the Huang–Rhys factor is a lower bound. The electron is taken from its band's edge, though by this method it first traps itself in this crystal, by 0.56 eV, which would lower the zero-phonon line by as much. In our tests in GaN, this method's emission peaks were 0.15 to 0.9 eV too low.", "At a charge of +2 the last hole lies on the host, is repelled by the defect, and is bound by less than the valence-band top moves from r²SCAN to HSE06, so that charge isn't counted. By this method a hole also traps itself in the perfect crystal, by 0.48 eV, so no more than the rest of its depth binds it to the defect. Whether a charge more positive than +1 is stable isn't known, since that turns on an energy that this method can't give.", "These numbers aren't settled, and are only for information. With the Fermi level at the valence-band top, the formation energy came out at 0.89 eV at a charge of +2. Counted from the valence-band top, the runs put the level (+2/+1) at 0.70 eV and the level (+1/0) at 0.73 eV.", "O₂ is taken as no richer than at 1000 K and 1 bar, and all else is at 0 K. With the Fermi level less than 2.63 eV below the conduction-band bottom its energy is below zero, so it would form until it had pushed the Fermi level back.", "The charge 0 is stable by only 0.27 eV, which is within this method's error, so it may not be stable at all. This Mg has no valence electron left to give once the defect's charge is −1, so at +1 the further holes are on the host's atoms, some of which may have formed a new bond. Only the nearest neighbours are listed, so longer bonds may be left out. HSE06 often makes so wide a gap too narrow, by a few tenths of an eV or, in the widest, by over 2 eV, so levels may lie further from one edge or both than is given, and one just inside the true gap may be missed. The edges' error also passes into the formation energies of charged states, and of those with a shallow or localised carrier."]}, "run_times": {"this_property": ["Our DFT code, r²SCAN single point (20 atoms, 54 k-points): 10 s on 4 vCPUs (Intel Xeon 6975P-C).", "Our DFT code, HSE06 single point with band energies (20 atoms, 3×3×3 k-mesh, bands at 6 k-points): 87 s on 16 vCPUs (AMD EPYC).", "Our DFT code, r²SCAN single point with band energies (20 atoms, 81 k-points, bands at 4 k-points): 8 s on 4 vCPUs (AMD EPYC 9R45).", "Our DFT code, r²SCAN DFPT Γ-point phonons, permittivity and Born charges with their ground state (20 atoms, 54 k-points, further k-points of its own for the field's response): 1.7 min on 16 vCPUs (Intel Xeon).", "pydefect, finite-size charge corrections, 52 runs: 2 to 5 s each on 4 vCPUs, summing to 2.4 min.", "Its runs, timed or not, include those on the perfect crystal, and any on an element, but not those behind its hull of competing phases."]}}